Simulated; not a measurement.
{"formula": "NaLiPbO3", "space_group": "C2/m", "property": "effective masses", "method": {"name": "r²SCAN without spin–orbit coupling or phonons, as the bare bands' conductivity masses, averaged over each edge's carriers at 300 K", "program": "The DFT code and BoltzTraP2 26.3.1", "known_error": "We have no test on bands as narrow as its holes', whose masses depend strongly on the functional, and whose real carriers often hop as small polarons, while in our tests the electrons' masses of 12 semiconductors were 8% off HSE06's."}, "notes": ["A carrier's mass is the harmonic mean over directions.", "The distance to the next band is the least at one k-point, among the states within 0.1 eV of the edge.", "Coordinates of k are in the reciprocal axes of the conventional cell.", "The remaining notes are on the crystal's structure and ground state.", "The gap in r²SCAN is typically 20 to 30% too narrow, by our tests."], "structure": {"cell": {"a": 5.63, "b": 9.653, "c": 5.591, "beta": 108.37}, "sites": [["Na", "4g", 0, 0.3426, 0], ["Li", "2a", 0, 0, 0], ["Li", "2d", 0, 0.5, 0.5], ["Pb", "4h", 0, 0.167, 0.5], ["O", "4i", 0.2082, 0, 0.7431], ["O", "8j", 0.2419, 0.3321, 0.7202]], "relaxed_in": "r²SCAN", "starting_structure": "a calculated one from the Open Quantum Materials Database"}, "values": {"electron_mass_mₑ": 0.37, "electron_masses_by_direction_mₑ": {"along b": 0.35, "at 14° from a": 0.37, "at 14° from the normal to the ab plane": 0.41}, "electron_density_of_states_mass_mₑ": 0.37, "effective_density_of_conduction_states_at_300_K_per_cm3": 5.5e+18, "conduction_bottom_at": "Γ", "distance_to_the_next_conduction_band_eV": 2.48, "hole_mass_mₑ": 3.8, "hole_masses_by_direction_mₑ": {"along b": 2.2, "at 3° from the normal to the bc plane": 5.0, "at 3° from c": 7.9}, "hole_density_of_states_mass_mₑ": 5.8, "effective_density_of_valence_states_at_300_K_per_cm3": 3.5e+20, "valence_top_at": "zone-boundary point k = (0, 0, 0.5)", "distance_to_the_next_valence_band_eV": 0.0}, "ground_state": {"method": "r²SCAN", "program": "dft", "energy_above_hull_meV_per_atom": 8, "magnetic_order": "none"}, "run_times": {"this_property": ["r²SCAN single point with band energies, 5 runs (12 atoms, 4×4×4 k-mesh): from 5 s (bands at 299 k-points) to 15 s (bands at 320 k-points) on 16 vCPUs, summing to 46 s.", "BoltzTraP2, band interpolation and Boltzmann transport (12 atoms, 6 bands, 653 irreducible k-points): 12 s on 4 vCPUs (Intel Xeon).", "Together these used 13 vCPU-minutes."]}}